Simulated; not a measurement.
{"formula": "Rb4K2BiSb", "space_group": "P-6m2", "property": "effective masses", "method": {"name": "r²SCAN+rVV10 without spin–orbit coupling or phonons, as the bare bands' conductivity masses, averaged over each edge's carriers at 300 K", "program": "The DFT code and BoltzTraP2 26.3.1"}, "notes": ["A carrier's mass is the harmonic mean over directions.", "The distance to the next band is the least at one k-point, among the states within 0.1 eV of the edge.", "The remaining notes are on the crystal's structure and ground state.", "The ground state's two gaps alone don't show whether spin–orbit coupling has inverted the bands.", "Without spin–orbit coupling, the gap in r²SCAN+rVV10 of a compound of Pb, Bi or Po can be far wider than the real one, as it is in PbTe and Bi₂Te₃.", "With spin–orbit coupling a gap in r²SCAN+rVV10 is usually too narrow, unless the bands are inverted, so it needn't be nearer the real one than the gap without."], "caution": "Some of these results are doubtful; see the notes after them.", "structure": {"cell": {"a": 6.172, "c": 11.324}, "sites": [["Rb", "2g", 0, 0, 0.3362], ["Rb", "2h", "1/3", "2/3", 0.1681], ["K", "1e", "2/3", "1/3", 0], ["K", "1f", "2/3", "1/3", 0.5], ["Bi", "1a", 0, 0, 0], ["Sb", "1d", "1/3", "2/3", 0.5]], "relaxed_in": "r²SCAN+rVV10", "starting_structure": "a calculated one from the Open Quantum Materials Database"}, "values": {"electron_mass_mₑ": 0.15, "electron_masses_by_direction_mₑ": {"in the ab plane": 0.16, "along c": 0.13}, "electron_density_of_states_mass_mₑ": 0.14, "effective_density_of_conduction_states_at_300_K_per_cm3": 1.3e+18, "conduction_bottom_at": "Γ", "distance_to_the_next_conduction_band_eV": 2.02, "hole_mass_mₑ": 3.3, "hole_masses_by_direction_mₑ": {"in the ab plane": 2.6, "along c": 6.0}, "hole_density_of_states_mass_mₑ": 8.1, "effective_density_of_valence_states_at_300_K_per_cm3": 5.7e+20, "valence_top_at": "M", "distance_to_the_next_valence_band_eV": 0.0}, "ground_state": {"method": "r²SCAN+rVV10", "program": "dft", "energy_above_hull_meV_per_atom": 3, "magnetic_order": "none"}, "notes_on_the_results": {"notes": ["Spin–orbit coupling, which is left out, takes much of HSE06's gap, so the real masses may be far from these, and even several times lighter.", "Spin–orbit coupling may invert these bands, which would make these masses false.", "With spin–orbit coupling the valence top is at Γ, so the holes' masses may differ from these."], "on_the_method": {"known_error": "We have no test on bands as narrow as its holes', whose masses depend strongly on the functional, and whose real carriers often hop as small polarons."}}, "run_times": {"this_property": ["r²SCAN+rVV10 single point with band energies, 2 runs (8 atoms, 75 k-points): 11 s (bands at 24 k-points) and 26 s (bands at 25 k-points) on 4 vCPUs.", "r²SCAN+rVV10 single point with band energies, 4 runs (8 atoms, 75 k-points): from 7 s (bands at 135 k-points) to 19 s (bands at 320 k-points) on 16 vCPUs, summing to 62 s.", "BoltzTraP2, band interpolation and Boltzmann transport (8 atoms, 6 bands, 345 irreducible k-points): 14 s on 4 vCPUs (AMD EPYC).", "Together these used 20 vCPU-minutes."]}}